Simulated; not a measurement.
{"formula": "NaLuS2", "space_group": "R-3m", "property": "the gap, split-off energies, and Rashba and valley splittings of an insulator", "method": {"name": "a study of the band edges with spin–orbit coupling, starting from the crystal as relaxed in r²SCAN", "program": "dft", "settings": {"functional": "r2SCAN"}, "run_in": "r²SCAN with spin–orbit coupling", "as_run": ["The DFT code calculated the crystal again in r²SCAN with spin–orbit coupling, self-consistently and with no atom moved."], "in_general": "The DFT code finds the band edges self-consistently with spin–orbit coupling, on the ground state's structure. A Rashba or other linear coefficient is half the slope at which the spins' branches part, from where time reversal joins them. In r²SCAN, split-off energies lie typically 5% under the measurements in Carrier and Wei (arXiv:cond-mat/0403409). One giant Rashba splitting matches Sakano's photoemission (arXiv:1205.3005). The gaps are too narrow. The DFT code gives the levels and spins. Our own scripts take their differences and slopes, and take the crystal field out of a split-off energy by Hopfield's model."}, "notes": ["The DFT code calculated the crystal again in r²SCAN with spin–orbit coupling, self-consistently and with no atom moved.", "The crystal has an inversion, which with time reversal keeps every level twofold, so no band's spins are split."], "values": {"band_gap_with_spin–orbit_coupling_in_r²SCAN_in_eV": 2.63, "split-off_energy_of_the_valence_edge_in_r²SCAN_in_eV": 0.113, "spin_splitting_at_the_valence_edge_in_r²SCAN_in_meV": 0, "linear_coefficient_of_the_valence_edge's_spin_splitting_in_r²SCAN_in_eV_Å": 0, "share_of_Rashba's_pattern_in_the_valence_edge's_spins_in_r²SCAN_in_%": 0, "share_of_the_valence_edge's_spins_on_one_axis_in_r²SCAN_in_%": null, "overall_share_of_the_valence_edge's_spins_on_one_axis_in_r²SCAN_in_%": null, "split-off_energy_of_the_conduction_edge_in_r²SCAN_in_eV": null, "spin_splitting_at_the_conduction_edge_in_r²SCAN_in_meV": 0, "linear_coefficient_of_the_conduction_edge's_spin_splitting_in_r²SCAN_in_eV_Å": 0, "share_of_Rashba's_pattern_in_the_conduction_edge's_spins_in_r²SCAN_in_%": 0, "share_of_the_conduction_edge's_spins_on_one_axis_in_r²SCAN_in_%": null, "overall_share_of_the_conduction_edge's_spins_on_one_axis_in_r²SCAN_in_%": null, "valley_splitting_of_the_valence_edge_in_r²SCAN_in_meV": 0}, "structure": {"cell": {"a": 3.886, "c": 19.825}, "sites": [["Na", "3a", 0, 0, 0], ["Lu", "3b", 0, 0, 0.5], ["S", "6c", 0, 0, 0.2414]], "relaxed_in": "r²SCAN", "starting_structure": "a measured one from the Crystallography Open Database"}, "notes_on_the_results": {"notes": ["Band gap with the coupling: 2.63 eV, indirect, from Γ to the zone-boundary point k = (0, 0.5, 1), against 2.68 eV without it. Here k is in the reciprocal axes of the conventional cell.", "Without the coupling, the valence edge at Γ has three levels within 205 meV. With it, the second pair of levels there lies 75 meV lower than the first, and the third 255 meV lower. That fits one threefold level which the crystal field has split, with a split-off energy of 113 meV, though the levels' orbitals weren't examined.", "Without the coupling, the conduction edge isn't a threefold level that lies clear of the other bands, so it gets no split-off energy."]}, "run_times": {"this_calculation": ["r²SCAN+SOC single point with band energies (4 atoms, 108 k-points, with a search for the band edges over many further k-points): 5 s on 16 vCPUs (AMD EPYC)."]}}